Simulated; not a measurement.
{"formula": "Ca2Sn", "space_group": "Pnma", "property": "point defect", "of": {"defect": "Sb on Sn's site"}, "method": {"name": "r²SCAN supercell at one k-point, searched from several starting structures in PBEsol, corrected for its size, and set against HSE06's band edges", "program": "VASP 6.6.1, with our DFT code for the band edges and the permittivity, and pydefect 0.10.1 for the correction"}, "notes": ["Only the nearest neighbours are listed, so longer bonds may be left out."], "caution": "Some of these results are doubtful; see the notes after them.", "values": {"host_band_gap_eV": 0.39, "stable_charges": [1, 0], "further_charges_may_be_stable": true, "transition_levels": [{"charges": "+1/0", "above_valence_band_eV": 0.39, "below_conduction_band_eV": 0.01, "kind": "shallow donor"}], "formation_energy_with_fermi_level_at_valence_band_top_eV": {"+1": -0.11, "0": 0.28}, "formation_energy_with_fermi_level_in_mid_gap_eV": 0.09, "growth_for_these_energies": {"favours_the_defect": "most", "chemical_potentials_from_elements_at_0_K_eV": {"Sb": -3.19, "Sn": -2.3}, "in_equilibrium_with": ["solid Ca₂Sb from the Materials Project"]}}, "structure": {"cell": {"a": 7.926, "b": 5.067, "c": 9.532}, "sites": [["Ca", "4c", 0.0216, 0.25, 0.1839], ["Ca", "4c", 0.1574, 0.25, 0.5715], ["Sn", "4c", 0.2508, 0.25, 0.8921]], "relaxed_in": "r²SCAN", "starting_structure": "a calculated one from the Materials Project"}, "ground_state": {"method": "r²SCAN", "program": "our DFT code", "energy_above_hull_meV_per_atom": 0, "magnetic_order": "none"}, "notes_on_the_results": {"notes": ["Charges from +1 to −1 were calculated, in a supercell of 48 atoms whose images lie 12.4 Å apart. There, at one mean-value k-point, away from Γ, VASP relaxed ten defect structures with PBEsol, and then, with r²SCAN, the best at each charge that the defect held. A relaxation stops, often at its first step in the second functional, once it is predicted to gain under 4 meV more in the first or 8 meV in the second, and that gain is counted. One that runs out of steps may have up to 50 meV left. The size correction (after Kumagai and Oba) uses a static permittivity of 22 to 26 by axis, from our DFT code's perturbation theory with r²SCAN. That functional gives this crystal a direct gap of only 0.31 eV, so the permittivity is a rough one, from a coarse k-mesh that avoids the points of high symmetry.", "Aligned by the mean electrostatic potential, HSE06's valence-band top lies 0.03 eV below r²SCAN's, and its conduction-band bottom 0.04 eV above r²SCAN's, whose gap is 0.32 eV with the supercell's settings. These values leave out spin–orbit coupling, which hardly changes the ground state's gap. Unless it is said below, a deep level stays put while those edges move, so its depth changes by that edge's shift.", "The level (+1/0) is shallow: no deeper state of its electron was found by a search that began in PBEsol, and a hydrogen-like model with a calculated band mass of 0.28 free-electron masses binds it by under 0.01 eV.", "At a charge of +1, it has 9 Ca at 3.15 to 3.77 Å, where Sn had 9 Ca at 3.14 to 3.69 Å.", "At a charge of −1 the extra electrons spread widely from each of the search's usual starting structures that settled in PBEsol, whose conduction band lies too low. So four distorted starting structures were relaxed again at a k-point where that band lies 0.32 eV higher. None gave a settled structure with those electrons localised in the gap. A DX centre isn't ruled out.", "With the Fermi level less than 0.11 eV above the valence-band top its energy is below zero, so it would form until it had pushed the Fermi level back.", "The remaining notes are on the crystal's structure and ground state.", "In r²SCAN, a gap as narrow as this crystal's is often half the real one, or less."], "on_the_method": {"known_error": "Twenty donors' levels were 0.15 eV from measured ones on average, but the seven deeper than 0.1 eV were 0.4 off and the worst 1.4; formation energies were 0.5 eV off for Schottky and Frenkel pairs, nearly all in halides, and a like calculation of neutral oxygen vacancies was 0.8 eV off."}}, "run_times": {"this_property": ["Our DFT code, r²SCAN single point (12 atoms, 45 k-points): 11 s on 4 vCPUs (AMD EPYC).", "Our DFT code, HSE06 single point with band energies (12 atoms, 54 k-points, bands at 3 k-points): 4.5 min on 16 vCPUs (AMD EPYC).", "Our DFT code, r²SCAN single point with band energies (12 atoms, 54 k-points, bands at 4 k-points): 12 s on 4 vCPUs (AMD EPYC).", "Our DFT code, r²SCAN DFPT permittivity and Born charges with their ground state (12 atoms, 45 k-points): 3.5 min on 16 vCPUs (AMD EPYC).", "Our DFT code, r²SCAN DFPT Γ-point phonons with their ground state (12 atoms, 45 k-points): 17 min on 16 vCPUs (AMD EPYC).", "pydefect, finite-size charge corrections, 9 runs: 2 s each on 4 vCPUs (AMD EPYC), summing to 18 s.", "Its runs, timed or not, include those on the perfect crystal, and any on an element, but not those behind its hull of competing phases."]}}